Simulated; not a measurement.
{"property": "how strain changes a hop's barrier", "host": "zinc-blende ZnS", "formula": "ZnS", "defect": "an interstitial Au", "symbol": "Au_i", "method": "Plane-wave PAW DFT, in a supercell of 256 sites with one k-point away from Γ, Gaussian smearing of 0.01 eV and no symmetry, at 0 K and without vibrations, dispersion or spin–orbit coupling. The starts are the lowest form and the highest saddle of the lowest path for long-range travel that a search with elastic bands had found in r²SCAN, without strain and with an older build. r²SCAN relaxed the atoms to 0.005 eV/Å without strain, and to 0.01 at each strain of the series. The saddle, to twice those forces, came from a minimum-mode search that tested its curvature and order once but not its ends, and was mostly followed by relaxations across that mode and our own Newton steps along it. HSE06 and PBEsol each moved the atoms again, without strain. Each method has its own lattice and elastic constants, and its cutoff's middle is 450 eV in r²SCAN, 390 eV in HSE06 and 390 eV in PBEsol. Each relaxed cell was searched for lower electronic states. A strained one starts from the unstrained structure and magnetic order, so another form may come lower under strain. Dipoles come from the stress less the perfect supercell's, averaged over the defect's own symmetry. Charged formation energies have Kumagai and Oba's correction, with r²SCAN's static permittivity and its slope in the strain. Their dipoles take the band edge's own slope, in place of the program's estimated offset. A barrier is a plain difference of energies.", "known_error": "This kind missed its check against measurements. The main methods missed five measured migration volumes, all small, by 93% of their mean size on average. Only one was in a host with a gap, germanium, where r²SCAN has the right sign but over twice the size. No saddle's anisotropy was checked. A migration volume can depend on the supercell's size, mostly in oxides and Ge. In r²SCAN a larger supercell changed 13 of 77 migration volumes by over 10% and 0.5 Å³, with a median of 19% among those. Ten of them were among the 32 in oxides, and two among the five in Ge.", "definitions": "Strain and stress are positive in tension. The conventional cell's a lies along x and its b in the plane of x and y, and tensors are listed as xx, yy, zz, yz, xz and xy. The elastic dipole is minus the formation energy's slope in the strain, with the atoms' chemical potentials fixed. The relaxation volume is that energy's slope in the pressure, where 1 Å³ is 6.24 meV/GPa. It's the crystal's change of volume at a fixed number of sites. An atom's listed neighbours are only its nearest, and may leave out bonds that are over about a tenth longer. A charged defect's values depend on where its electrons go, and have the Fermi level tied to the valence band's top unless they name the conduction band. Where a strain splits either edge, dipoles and slopes take its mean. The barrier is the saddle's energy over the lowest form's, which needn't lie beside it, and leaves out the defect's formation. The migration dipole is the saddle's less the mean over the lowest form's orientations, and a positive migration volume means that pressure raises the barrier. Under biaxial strain the crystal is a film on the named plane with a free face, and under uniaxial stress a bar along the named direction with free sides, both by linear elasticity. Slopes are for the printed orientation under each equivalent plane or direction. The series takes at each sign the one that lowers the energy most, as if the defect could turn, and does so for the form and the saddle separately, so it gives the easiest copy of this hop, which needn't be enough for long-range travel. The barrier's slopes hold only while a strain splits the lowest form's orientations by less than kT.", "notes": ["This charge needn't be the stable one at a given Fermi level."], "host_crystal": {"space_group": "F-43m", "a_b_c_Å": {"r²SCAN": [5.39, 5.39, 5.39], "HSE06": [5.425, 5.425, 5.425], "PBEsol": [5.357, 5.357, 5.357]}, "volume_per_atom_Å3": {"r²SCAN": 19.58, "HSE06": 19.96, "PBEsol": 19.21}, "bulk_modulus_GPa": {"r²SCAN": 79, "HSE06": 75, "PBEsol": 79}, "elastic_constants_in_r²SCAN_GPa": {"C11": 107, "C12": 64, "C44": 50}, "band_gap_eV": {"r²SCAN": 2.71, "HSE06": 3.28, "PBEsol": 2.09}, "gap_under_pressure_meV_per_GPa": {"r²SCAN": 58.5, "HSE06": 63.2, "PBEsol": 54.6}}, "lowest_form": {"charge": 1, "net_spin_μB": 0, "structure_in_r²SCAN": {"point_group_within_0.04_Å": "mm2", "in_words": "One Au lies between the sites, with 2 S at 2.28 Å and 1 Zn at 2.43 Å. One Zn has 2 S at 2.18 Å and 1 Au at 2.43 Å, and lies 0.99 Å from a site of Zn, which in the perfect crystal has 4 neighbours at a mean 2.33 Å. The host's other largest moves are S by 0.44 Å and S by 0.44 Å.", "nearest_atoms_Å": ["Zn 0.00 0.00 1.21", "Au 0.00 0.00 -1.21", "S -1.49 -1.49 1.80", "S 1.49 1.49 1.80", "S 1.61 -1.61 -1.35", "S -1.61 1.61 -1.35"]}, "Bader_charges_and_volumes_in_r²SCAN": "Au +0.03 e and 23.3 Å³; Zn +0.90 e and 14.6 Å³; the perfect host's S -0.97 e and 26.1 Å³; the perfect host's Zn +0.97 e and 13.1 Å³", "elastic_dipole_eV": {"r²SCAN": [13.3, 13.3, 16.9, 0.0, 0.0, -1.2], "HSE06": [12.7, 12.7, 16.1, 0.0, 0.0, -1.0], "PBEsol": [12.8, 12.8, 16.4, 0.0, 0.0, -0.9]}, "relaxation_volume_Å3": {"r²SCAN": 29.5, "HSE06": 29.5, "PBEsol": 28.4}, "relaxation_volume_with_the_Fermi_level_at_the_conduction_band_Å3": {"r²SCAN": 38.9, "HSE06": 39.6, "PBEsol": 37.1}}, "saddle": {"charge": 1, "net_spin_μB": 0, "structure_in_r²SCAN": {"point_group_within_0.04_Å": "m", "in_words": "One Au lies between the sites, with 1 S at 2.29 Å, 1 Zn at 2.44 Å, 2 S at 2.69 Å and 1 Zn at 2.70 Å. One Zn lies between the sites, with 1 S at 2.19 Å, 2 S at 2.38 Å and 1 Au at 2.44 Å. A site of Zn, which in the perfect crystal has 4 neighbours at a mean 2.33 Å, is empty, with 2 S at 2.42 Å, 1 S at 2.61 Å and 1 S at 2.90 Å from its middle. The host's other largest moves are S by 0.57 Å and Zn by 0.31 Å.", "nearest_atoms_Å": ["Zn -0.81 -0.81 -0.12", "Au 0.92 0.92 -0.15", "S -1.64 -1.64 1.73", "S 1.56 1.56 1.95", "S -1.56 1.19 -1.16", "S 1.19 -1.56 -1.16", "Zn 2.80 2.80 0.28"]}, "Bader_charges_and_volumes_in_r²SCAN": "Au +0.06 e and 22.2 Å³; Zn +0.94 e and 13.1 Å³", "elastic_dipole_eV": {"r²SCAN": [12.3, 12.3, 11.7, 1.3, 1.3, 4.4], "HSE06": [11.6, 11.6, 11.0, 1.1, 1.1, 4.3], "PBEsol": [11.8, 11.8, 11.1, 1.0, 1.0, 3.9]}, "relaxation_volume_Å3": {"r²SCAN": 24.7, "HSE06": 24.3, "PBEsol": 23.5}, "relaxation_volume_with_the_Fermi_level_at_the_conduction_band_Å3": {"r²SCAN": 34.1, "HSE06": 34.4, "PBEsol": 32.2}}, "hop": {"largest_moves_between_its_ends": "Au by (1.4, -1.4, 0.0) Å and Zn by (-1.0, 1.0, 0.0) Å", "barrier_eV": {"r²SCAN": 0.74, "HSE06": 0.71, "PBEsol": 0.61}, "migration_dipole_eV": {"r²SCAN": [-2.1, -2.1, -2.7, 1.3, 1.3, 4.4], "HSE06": [-2.2, -2.2, -2.8, 1.1, 1.1, 4.3], "PBEsol": [-2.2, -2.2, -2.9, 1.0, 1.0, 3.9]}, "migration_volume_Å3": {"r²SCAN": -4.8, "HSE06": -5.2, "PBEsol": -4.9}, "slopes_of_the_barrier": {"meV_per_%_of_biaxial_strain": {"(0 0 1)": {"r²SCAN": 10, "HSE06": 12, "PBEsol": 8}, "(0 1 0), (1 0 0)": {"r²SCAN": 23, "HSE06": 24, "PBEsol": 24}}, "meV_per_%_of_strain_under_uniaxial_stress": {"[1 1 0]": {"r²SCAN": -37, "HSE06": -36, "PBEsol": -34}, "[1 -1 0]": {"r²SCAN": 48, "HSE06": 48, "PBEsol": 43}, "[1 0 -1], [0 1 -1]": {"r²SCAN": 24, "HSE06": 23, "PBEsol": 22}, "[0 1 1], [1 0 1]": {"r²SCAN": 0, "HSE06": 1, "PBEsol": 3}}}, "classical_rates_with_an_assumed_prefactor_of_1e13_per_s": {"at_400_°C": {"log10_of_hops_per_s": {"r²SCAN": 7.4, "HSE06": 7.7, "PBEsol": 8.5}, "factor_at_1_GPa_of_pressure": {"r²SCAN": 1.7, "HSE06": 1.7, "PBEsol": 1.7}, "range_of_the_methods_in_decades": 1.0}}}, "agreement_of_the_methods": "Each of the defect's volumes and slopes has 3 methods. Of the 10 that aren't close to zero, they agree on every sign, and their range is a median 7% of the largest size.", "series_in_r²SCAN": {"hydrostatic_pressure": {"volume_change_%": [-1.5, 0.0, 1.5], "pressure_GPa": [1.22, 0.0, -1.14], "lowest_form": {"mean_distance_from_Au_to_its_2_nearest_S_Å": [2.277, 2.281, 2.285]}, "saddle": {"mean_distance_from_Au_to_its_1_nearest_S_Å": [2.291, 2.295, 2.297]}, "barrier_eV": [0.707, 0.743, 0.778]}, "biaxial_strain_on_(0 0 1)_unless_another_is_named": {"strain_%": [-2.0, -1.0, 0.0, 1.0, 2.0], "stress_GPa": [-2.03, -0.98, 0.0, 0.92, 1.78], "volume_change_per_unit_strain": 0.8, "lowest_form": {"plane": ["(0 0 1)", "(0 0 1)", null, "(0 1 0)", "(0 1 0)"], "mean_distance_from_Au_to_its_2_nearest_S_Å": [2.272, 2.277, 2.281, 2.282, 2.283]}, "saddle": {"plane": ["(0 1 0)", "(0 1 0)", null, "(0 0 1)", "(0 0 1)"], "mean_distance_from_Au_to_its_1_nearest_S_Å": [2.295, 2.295, 2.295, 2.296, 2.301]}, "barrier_eV": [0.795, 0.771, 0.743, 0.779, 0.813]}, "uniaxial_stress_along_[1 1 0]_unless_another_is_named": {"strain_%": [-1.0, 0.0, 1.0], "stress_GPa": [-0.99, 0.0, 0.96], "volume_change_per_unit_strain": 0.41, "lowest_form": {"direction": ["[1 1 0]", null, "[1 0 -1]"], "mean_distance_from_Au_to_its_2_nearest_S_Å": [2.281, 2.281, 2.281]}, "saddle": {"direction": ["[1 -1 0]", null, "[1 1 0]"], "mean_distance_from_Au_to_its_1_nearest_S_Å": [2.29, 2.295, 2.293]}, "barrier_eV": [0.733, 0.743, 0.72]}}, "run_times": ["r²SCAN relaxation and search for lower states of the perfect supercell, in the DFT code (256 atoms): 191 s on 32 vCPUs (AMD EPYC).", "r²SCAN relaxation and search for lower states, in the DFT code (257 atoms): 371 s on 32 vCPUs (AMD EPYC 9755).", "r²SCAN relaxations and searches for lower states under strain of the perfect supercell, in the DFT code, 6 runs (256 atoms): 303 to 923 s each on 32 vCPUs (AMD EPYC, Intel Xeon).", "r²SCAN relaxations and searches for lower states under strain, in the DFT code (257 atoms): 2,736 s on 32 vCPUs (AMD EPYC 9755).", "r²SCAN saddle search and search for lower states, in the DFT code (257 atoms): 1,385 s on 32 vCPUs (AMD EPYC 9755).", "r²SCAN saddle searches and searches for lower states under strain, in the DFT code (257 atoms): 2,480 s on 32 vCPUs (Intel Xeon 6975P-C).", "HSE06 relaxation and search for lower states of the perfect supercell, in the DFT code (256 atoms): 50 s on one H200.", "HSE06 relaxation and search for lower states, in the DFT code (257 atoms): 69 s on one H100.", "HSE06 saddle search and search for lower states, in the DFT code (257 atoms): 75 s on one H100.", "PBEsol relaxation and search for lower states of the perfect supercell, in the DFT code (256 atoms): 278 s on 16 vCPUs (Intel Xeon).", "PBEsol relaxation and search for lower states, in the DFT code (257 atoms): 455 s on 16 vCPUs (Intel Xeon 6975P-C).", "PBEsol saddle search and search for lower states, in the DFT code (257 atoms): 298 s on 16 vCPUs (Intel Xeon 6975P-C)."]}